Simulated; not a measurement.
{"formula": "Rb3KAg2As2", "space_group": "Pm", "property": "relaxed structure and formation energy", "method": {"name": "r²SCAN+rVV10", "program": "dft"}, "notes": ["A learned potential took the relaxation's first steps, and DFT finished it. No distortion of lower symmetry was looked for, except any that an order of spins or orbitals brings, so the crystal may be unstable against one.", "The hull is built from a list of measured and predicted phases of these elements, in the same method. Most of those were relaxed by a learned potential and then loosely by DFT, which in a few left the potential's cell as it was.", "In our tests the cohesive energies of 22 transition metals missed by 0.4 eV per atom on average, and a compound carries its elements' errors in proportion.", "A label such as Rb1 counts that element's sites, in the structure's order.", "The formation energy is relative to bcc Rb, bcc K, fcc Ag and grey As.", "Our list of phases has no other structure of this formula, so none was compared.", "The gap in r²SCAN+rVV10 is typically 20 to 30% too narrow, by our tests."], "structure": {"cell": {"a": 6.427, "b": 6.079, "c": 6.617, "beta": 104.26}, "sites": [["Rb", "1a", 0, 0, 0], ["Rb", "1a", 0.3469, 0, 0.6625], ["Rb", "1b", 0.0722, 0.5, 0.369], ["K", "1b", 0.7262, 0.5, 0.7033], ["Ag", "2c", 0.5369, 0.2498, 0.1874], ["As", "1a", 0.7866, 0, 0.4446], ["As", "1b", 0.2929, 0.5, 0.926]], "relaxed_in": "r²SCAN+rVV10", "before_relaxation": {"source": "a calculated one from the Open Quantum Materials Database", "space_group": "Pm", "cell": {"a": 6.591, "b": 6.282, "c": 6.642, "beta": 104.74}, "sites": [["Rb", "1a", 0, 0, 0], ["Rb", "1a", 0.3458, 0, 0.6592], ["Rb", "1b", 0.0557, 0.5, 0.3685], ["K", "1b", 0.7094, 0.5, 0.7073], ["Ag", "2c", 0.5293, 0.2504, 0.1869], ["As", "1a", 0.7789, 0, 0.4394], ["As", "1b", 0.2843, 0.5, 0.9295]]}}, "values": {"formation_energy_eV_per_atom": -0.466, "energy_above_hull_meV_per_atom": 3, "cohesive_energy_eV_per_atom": 2.45, "band_gap_eV": 1.45, "gap_is_direct": true, "least_direct_gap_eV": 1.45, "density_g_per_cm3": 4.38, "volume_Å3_per_atom": 31.32, "magnetic_order": "none", "dimensions_of_bonding": 3, "is_polar": true, "nearest_neighbours_Å": {"Ag–As": 2.54, "K–As": 3.46, "Rb–As": 3.47, "Rb–K": 3.5, "Rb–Rb": 3.52}, "neighbours": {"Rb1": "5 Rb at 3.52 to 4.40 Å, 4 As (1 at 3.54, 1 at 3.59 and 2 at 3.67 Å), 4 Ag (2 at 3.69 and 2 at 3.81 Å) and 2 K at 3.81 Å", "Rb2": "4 As (1 at 3.47, 1 at 3.53 and 2 at 3.56 Å), 5 Rb at 3.52 to 4.40 Å, 4 Ag (2 at 3.71 and 2 at 3.95 Å) and 2 K at 3.86 Å", "Rb3": "3 K (1 at 3.50, 1 at 4.24 and 1 at 4.42 Å), 4 As (1 at 3.56, 1 at 3.61 and 2 at 3.65 Å), 4 Ag (2 at 3.68 and 2 at 3.80 Å) and 4 Rb (2 at 3.80 and 2 at 3.85 Å)", "K": "4 As (1 at 3.46, 2 at 3.56 and 1 at 3.58 Å), 7 Rb at 3.50 to 4.42 Å and 4 Ag (2 at 3.66 and 2 at 4.00 Å)", "Ag": "2 As at 2.54 Å (179° apart), 2 Ag at 3.04 Å, 1 K at 3.66 Å and 5 Rb at 3.68 to 3.81 Å", "As1 and As2": "2 Ag at 2.54 Å (74° apart), 6 Rb at 3.47 to 3.67 Å and 2 K at 3.46 to 3.58 Å"}, "lowest_mixture_of_other_formulas": [{"formula": "Rb2AgAs", "space_group": "Cmcm", "share_of_atoms": 0.75, "formation_energy_eV_per_atom": -0.463, "structure_is_by_analogy": true}, {"formula": "K2AgAs", "space_group": "Cmcm", "share_of_atoms": 0.25, "formation_energy_eV_per_atom": -0.486, "structure_is_from": "the Materials Project"}], "energy_above_that_mixture_meV_per_atom": 3}, "notes_on_the_results": {"notes": ["The relaxed crystal is itself among the listed phases, one from OQMD.", "No moments survive from a start with parallel spins.", "The band gap is direct, at Γ."], "on_the_method": {"known_error": "On compounds with a large volume per atom in our tests, it missed measured formation enthalpies by 0.06 eV per atom and volumes by 1.7% on average. Its competing phases and elements may have used any of our builds. Put on one zero, their energies agreed within 0.13 meV per atom in nine of ten, but about one magnetic run in fifty ended in another state."}}, "run_times": {"relaxation_and_ground_state": ["The learned potential PET-MAD, first guess at the structure, which DFT may not use (8 atoms): 12 s on 4 vCPUs (Intel Xeon).", "r²SCAN+rVV10 single point, 2 runs (8 atoms): 33 s (36 k-points, spin-polarised) and 48 s (150 k-points) on 4 vCPUs (Intel Xeon).", "r²SCAN+rVV10 relaxation (8 atoms, 36 k-points, 5 steps): 32 s on 4 vCPUs (Intel Xeon).", "r²SCAN+rVV10 single point with band energies (8 atoms, 36 k-points, bands at 99 k-points): 11 s on 16 vCPUs (Intel Xeon).", "r²SCAN+rVV10 single point with band energies (8 atoms, 36 k-points, bands at 10 k-points): 16 s on 4 vCPUs (Intel Xeon).", "Together these used 12 vCPU-minutes."]}}